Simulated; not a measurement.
{"formula": "CeRh2P2", "space_group": "P4/nmm", "property": "magnetic ground state among collinear orders", "method": {"name": "r²SCAN", "program": "dft", "known_error": "On compounds of Ce, Yb and the actinides in our tests, it told rightly whether a magnet has a net moment or is an antiferromagnet in 29 of 41, and gave moments to 30 of 43 that have no magnetic order."}, "notes": ["The moments are spins alone, and a site's is that within a sphere whose radius is about 0.4 of its atom's shortest bond.", "A label such as Rh1 counts that element's sites, in the structure's order.", "r²SCAN leaves the 4f electron of trivalent Ce at the Fermi level, which can make an insulator a metal. A partly filled 4f shell has several states in r²SCAN, and a calculation can end in one that is up to 0.1 eV per atom above the lowest.", "r²SCAN can give a metal moments that are too large, or that the real one lacks, and can choose the wrong order.", "The moment on Ce is the spin alone, without the orbital moment, which opposes the spin and is usually larger."], "caution": "Some of these results are doubtful; see the notes after them.", "values": {"magnetic_order": "antiferromagnetic", "kind_of_order_is_decided_in_this_method": true, "net_moment_μB_per_formula_unit": 0.0, "site_moments_μB": {"Ce": [0.75, -0.75], "Rh1": [0.13, -0.13]}, "list_of_orders": [{"order": "the ground state's order (spins opposed in all of the Ce–Ce pairs at 4.18 Å, half at 5.45 Å and half at 5.69 Å)", "energy_meV_per_magnetic_atom": -21}, {"order": "spins opposed in none of the Ce–Ce pairs at 4.18 Å, none at 5.45 Å and all at 5.69 Å (no moment on Rh)", "energy_meV_per_magnetic_atom": -16.1}, {"order": "spins opposed in none of the Ce–Ce pairs at 4.18 Å, all at 5.45 Å and all at 5.69 Å (no moment on Rh)", "energy_meV_per_magnetic_atom": -13.5}, {"order": "parallel spins (0.3 μB on Rh)", "energy_meV_per_magnetic_atom": 0}]}, "structure": {"origin_choice": 2, "cell": {"a": 4.172, "c": 9.455}, "sites": [["Ce", "2c", 0.25, 0.25, 0.2578], ["Rh", "2a", 0.75, 0.25, 0], ["Rh", "2c", 0.25, 0.25, 0.611], ["P", "2b", 0.75, 0.25, 0.5], ["P", "2c", 0.25, 0.25, 0.8621]], "relaxed_in": "r²SCAN", "starting_structure": "a calculated one from the Materials Project"}, "ground_state": {"method": "r²SCAN", "program": "dft", "energy_above_hull_meV_per_atom": 0}, "notes_on_the_results": {"notes": ["By their coarse meshes of k-points, the list's energies can be several meV off.", "Learned potentials relaxed some other structures of this formula and put them higher, and DFT didn't calculate them, so one may still be lower.", "Spins are opposed in all of the Ce–Ce pairs at 4.17 Å and in half at 5.45 Å. The spins form alternating (110) layers, 3.0 Å apart.", "This is the lowest state found from 13 collinear starts. The list's distances and energies, per Ce, are from rougher runs with fewer k-points, on the structure relaxed from parallel spins. With the two compared states relaxed and with the full k-points, this state lies 23 meV per Ce below parallel spins. The list leaves out further states, from −13.0 up.", "In its magnetic order, a distortion strains the crystal by up to 0.3%, which is averaged out in the structure that is given."]}}